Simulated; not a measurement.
{"formula": "Sc4PbC2Bi", "space_group": "P-6m2", "property": "electric field gradients and quadrupole couplings", "method": {"name": "r²SCAN", "program": "dft", "known_error": "In our tests on 74 crystals, 83 quadrupole couplings of various elements lay typically 10% from the measured ones, and within 25% four times in five, though small ones can be far off."}, "notes": ["The gradients are for atoms at rest. Vzz is the tensor's principal value of largest size. A coupling is the size of eQVzz/h, for the isotope's tabulated quadrupole moment Q (Stone, IAEA, INDC(NDS)-0833, 2021, and for Bi arXiv:2503.19488). A site's number counts its element's sites in the structure's order. The gradients are calculated with harder PAW data than usual, which can change the gradients at elements other than Bi by about a tenth.", "Spin–orbit coupling is left out, which can move the gradients at and beside Pb and Bi. In our tests it moved some heavy elements' by next to nothing, and Bi's in Bi₂Se₃ by over half."], "caution": "Some of these results are doubtful; see the notes after them.", "structure": {"cell": {"a": 3.426, "c": 14.798}, "sites": [["Sc", "2g", 0, 0, 0.3312], ["Sc", "2h", "1/3", "2/3", 0.1708], ["Pb", "1a", 0, 0, 0], ["C", "2i", "2/3", "1/3", 0.2526], ["Bi", "1d", "1/3", "2/3", 0.5]], "relaxed_in": "r²SCAN", "starting_structure": "a calculated one from the Open Quantum Materials Database"}, "values": {"sites": {"Sc1": {"Vzz_1e21_V_per_m2": 1.93, "asymmetry": 0.0, "isotope": "45Sc", "quadrupole_coupling_size_MHz": 10.3, "highest_NQR_line_MHz": 2.2}, "Sc2": {"Vzz_1e21_V_per_m2": 1.31, "asymmetry": 0.0, "isotope": "45Sc", "quadrupole_coupling_size_MHz": 6.98, "highest_NQR_line_MHz": 1.5}, "Pb": {"Vzz_1e21_V_per_m2": -88.2, "asymmetry": 0.0}, "C": {"Vzz_1e21_V_per_m2": 0.52, "asymmetry": 0.0}, "Bi": {"Vzz_1e21_V_per_m2": -79.6, "asymmetry": 0.0, "Vzz_axis": "along c", "isotope": "209Bi", "quadrupole_coupling_size_MHz": 813, "highest_NQR_line_MHz": 135}}}, "ground_state": {"method": "r²SCAN", "program": "dft", "energy_above_hull_meV_per_atom": 0, "magnetic_order": "none"}, "notes_on_the_results": {"notes": ["By Löwdin's projections, Bi's p orbital along the axis of Vzz holds 1.47 electrons, and the two across it 1.07 each on average. These counts move charge from anions to cations, so they compare only between sites with like neighbours, and to about 0.03 electron. In our tests such counts followed large changes of a gradient, but not always those of about 10%.", "At Sc1, Sc2, Pb and C, a coarser mesh of k-points may change the gradient by up to a quarter, or by 0.04 × 10²¹ V/m² where it is small."]}, "run_times": {"this_property": ["r²SCAN single point with electric field gradients (8 atoms, 3,456 k-points, 800 eV cutoff): 55 s on 16 vCPUs (Intel Xeon).", "r²SCAN single point with electric field gradients (8 atoms, 1,805 k-points, 800 eV cutoff): 1.7 min on 4 vCPUs (Intel Xeon).", "r²SCAN single point (8 atoms, 900 k-points): 35 s on 4 vCPUs (Intel Xeon).", "Together these used 24 vCPU-minutes."]}}